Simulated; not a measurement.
{"film": "Ir", "face": "Ir(100)", "precursor": "Ir(cod)Cp", "co_reactants": ["NH3"], "abbreviations": {"cod": "1,5-cyclooctadiene, C8H12", "CpH": "cyclopentadiene, C5H6", "Cp": "cyclopentadienyl, C5H5"}, "about": "A calculated cycle of thermal atomic layer deposition (ALD), in growth on one face of the film itself, so it says nothing of nucleation on another material. Its values are calculated, and use a measurement only where they say so. The precursor and the process may never have been tried, and volatility wasn't calculated. * marks an adsorbed species, (g) a gas and (s) a solid. Formulas show which atoms are joined, and no multiple bonds.", "caveat": "In rev-vdW-DF2's tests of this slab with Cl, CO and an adatom, a finer k-mesh than the energies' moved an energy of adsorption by up to 0.009 eV (0.5%), a wider cell (where the site was the same) by 0.02 eV (0.9%), and more held layers by 0.06 eV (3.3%), where the percentages are of those energies' mean size. This face is as it was cut. A real clean Ir(100) takes on a denser, nearly hexagonal top layer, which many adsorbates undo, and which wasn't calculated.", "series": ["Thermal ALD on Ir(100) with NH3, in which the metal's precursor changes", "Thermal ALD on Ir(100) from Ir(cod)Cp, in which the co-reactant changes", "Thermal ALD from Ir(cod)Cp and NH3, in which the film or its face changes"], "conditions": "Ir(cod)Cp at 10 Pa for 2 s, then NH3 at 100 Pa for 10 s, each followed by 5 s in vacuum.", "method": {"slab": "The slab was cut from the crystal at rev-vdW-DF2's lattice (a = 3.859 Å), and is 7.7 Å thick, with its lowest 60% of atoms held. In rev-vdW-DF2 its surface energy is 22% above that of the lowest face that was tried, (111).", "dft": "Plane-wave PAW DFT in our DFT code. Each adsorbed fragment and each step was calculated alone on a slab about 11 to 14 Å wide. Learned potentials proposed poses and paths, and rev-vdW-DF2 gave the structures and the adsorbates' harmonic vibrations. r²SCAN+rVV10, optB88-vdW and RPBE are single points on those. optB88-vdW is close kin to rev-vdW-DF2, so their agreement shows little. RPBE has no dispersion, and can leave a molecule unbound on those structures, which acts as a false barrier to its landing, so its kinetics means little for bulky precursors.", "network": "The steps were listed by rule: the loss of each ligand, the scissions of small fragments, chosen transfers of H and of ligands, and the ways to volatile products. A step outside that list may be faster. A metal complex or silane that any of our cycles doses is taken only in the pose in which it lands, even where a step makes it on the face. Some have a form that is lower by 0.2 to about 2 eV, so such a step can be far too slow. A larger ligand breaks down only by the one or two routes that a rough search with the learned potential PET-MAD found easiest, and takes H in one order. That choice matters: for one Ru precursor, adding other cycles' carbon fragments cut the growth 7 to 600 times, and the precursor's own deposition thousands of times.", "rates": "Harmonic transition-state theory, on the adsorbates' own modes less a saddle's lowest, with those under 50 cm⁻¹ raised to that, and ideal gases with their full entropy. There's no tunnelling, and equivalent paths count once. Diffusion and a molecule's landing in its adsorbed state are assumed to have no barrier. An atom joins or leaves a solid, with no barrier, as a bare adatom. On a flat face a lone one usually lies well above the solid, so the last ligand may leave more easily at a real step or island. A metal atom can also do so with one of the face's O, as at a kink, and in a further run with one halogen. Either can give etching, which may or may not be real. Where DFT's layers of a compound film's own elements, or of Al or Zn, gather into islands, atoms also pass straight between those and the solids, which can speed etching as well as growth, though a step's values are a lone adatom's. Other atoms first have to leave theirs.", "simulation": "Our own mean-field rate equations, with 15 sites a nm² and nothing fitted to measurements, ran from the clean face for up to 100 cycles. Residues can go on building up for thousands, so even a growth that isn't marked as still changing may later fall, or stop. By-products never return, one with a metal, Si or B but no C or H leaves no faster than its vapour pressure in that functional allows (where it isn't also a reactant, and the calculated solids and 100 Pa of O2 can make it up; RPBE's is often many powers of ten above the others', and can give false etching), and the face keeps its structure. In a cycle, residues stay on top and block the face, and a solid that their chemical potentials favour is only noted. The precursor was also run by itself, on the steps that all its cycles on this face share, and once more with its metal's carbides, nitrides, oxides and phosphides free to grow and one atomic layer of the film within reach. Any carbon of its own can also become graphite, with no barrier, in a third such run, and in no other. In those three its own O, and its N except on a nitride, are crowded as its other fragments are. No other solid has a surface of its own, so the model can miss the growth of an oxide that ends a real window. The cycles ended sooner only where they repeated exactly, or were very slow to integrate. Any others are marked as still changing if their deposit varied by over 5% plus 0.005 atoms a nm² in the last 30, unless they swing. A swing's mean can depend on the time steps. Bare foreign adatoms that are under 1e-20 a site name no solid, unless the face also holds islands of them, or bare carbon chains.", "crowding": "A fragment's binding weakens as in DFT's layers of it, or of one with the same two or more atoms other than H, and steeply beyond the densest, which a small cell can make too sharp for a large ligand. Any other, and NH3, is raised by the layer's spreading pressure times its van der Waals footprint, and if it's volatile by at most its binding. Any attraction in DFT's layers is left out, unless single atoms gather into islands. A gas with a calculated vapour pressure counts as volatile above 1e-4 Pa, a sharp switch that can itself start or stop the growth. Only this cycle's own layers lend their curves, so another cycle on this face may crowd the same fragment differently. A molecule that may lie on top of the layer takes almost no room, so one that evaporates slowly can pile up past a layer. A metal complex's saddle is raised as its reactants are, and any other by the mean of its two sides. There are no hydrogen bonds between unlike species, so NH3 and H2O are hindered too much. In 5678 of our rev-vdW-DF2 calculations of a fragment or a saddle in a layer of another, made after this rule was chosen, the mean rise was 0.52 eV, and 0.80 eV by this rule, whose mean error was 0.50 eV (77% of the rises' mean size). 40% of those layers were of O, CO, Cl or F, and 75% on pure metals. A full layer can jam, since a step's products need their whole size in it, which can give a false lack of growth. Growth can be very sensitive to those sizes: making one residue 7% smaller cut one cycle's a hundredfold, and giving fragments that differ only in H their own sizes, in place of one, moved some onsets by over 200 K, in several functionals alike. The model also assumes that H crowds only H, that bare metal atoms crowd only each other, that a co-reactant's own O, N, halogen, Si, B, Al or Zn species crowd only each other (but for O beside a halide or oxide precursor), and that all the rest crowd each other. In DFT's layers those groups do crowd each other. The assumption stands in for a real layer's defects and for reactions on top of it, so the groups' amounts can add up to more than a real face holds. One further run has a single group. Where a layer was calculated in two cells, and its lone fragment binds more strongly in the wider one than in the narrower, that gain is left out, as is any smaller repulsion."}, "checks_against_measurements": ["This model missed our pass mark against published processes (70% of each outcome right, and temperatures within 50 K, better than guessing their median and 75% in order). So did an earlier version, whose cases guided its changes. It ran at its own doses, on flat faces, and is fitted to no case, but wasn't built blind to any. Growth counted, self-limited or not, at any temperature that the paper tried, unless one foreign solid stayed favoured. The figures are rev-vdW-DF2's. Its new cases are too few for a pass. Of 6 processes that grew the metal, it grew it in 3, but all of those are just old cases with one more dose. In 6 that grew an oxide or a nitride, it grew no metal, but nothing else either. For 7 precursors, its temperatures of decomposition were a mean 219 K from the published ones (42% of the absolute temperature; +162 K with its sign), or 120 K (23%; +40 K) if their carbon can become graphite, against 85 K for guessing their median. Many of the published ones are only upper bounds, and one is disputed. On the old cases, which are no test of the changes, it grew the metal in 19 of the 24 that did (RPBE in 4, and rev-vdW-DF2 in 2 if every adsorbate crowds every other), and wrongly in 3 of the 11 that didn't. It was off by 78 K (16%; +58 K) in 18 lowest reported temperatures of growth, against 47 K for guessing, and by 267 K (50%; +255 K) in 8 of decomposition, or 126 K (24%; +37 K) with graphite, against 86 K. Temperatures outside 50 to 650 °C count as those ends, and without graphite 9 of the 15 precursors didn't decompose below 650 °C. Most of the processes that grew the metal burn the ligands of Ru, Rh or Ir, and none confirms the model's growth from a chloride, or of a silicide or an aluminide.", "The model also missed our pass mark on published processes for Co, Cu, Ni, Pt, W and four nitrides, with no silicide or aluminide among them. They were listed beforehand, but the model was then changed after runs on closely related cycles, and a few weren't calculated. In rev-vdW-DF2 it grew the metal in 13 of 15 that did (7 if every adsorbate crowds every other, and 4 in RPBE), though two of those were only a Cu precursor's own decomposition. The count stayed at 13 until more of nitrogen's steps were added, which made it 14, but that came after these results had been seen, so the gain is no test. It grew the metal in just 2 of 12 more that had been set aside as poorer tests. It grew a conducting nitride in 2 of 10 that did, and only from 450 °C. Of 28 that gave an oxide, another nitride or nothing, it wrongly grew the conductor in 11 (4 with that crowding), and nothing in 14. With O₂ or O₃ as the only co-reactant, all 12 processes of Co, Cu, Ni and W really gave oxides, but it gave the metal in 7. It was off by a mean 122 K (23% of the absolute temperature; +89 K with its sign) in 11 lowest reported temperatures of growth, most of all on the nitrides, against 79 K for guessing their median. In 11 temperatures of decomposition, many only bounds and none on Cu or Ni, it was off by 264 K (51%; +264 K), or 135 K (26%; +84 K) with graphite, against 66 K. Those figures count as 650 °C the 2 that didn't grow below that, and the 7 that didn't decompose (1 with graphite).", "Against the tabulated enthalpies of 26 whole reactions of 12 precursors (halides, carbonyls and RuO₄), for each molecule of precursor, the mean absolute error was 1.57 eV (47% of the mean size) in rev-vdW-DF2, 1.59 (47%) in r²SCAN+rVV10, 1.94 (57%) in optB88-vdW and 1.76 (52%) in RPBE. Every one was too far uphill in every method, so the methods' spread doesn't show this error. VASP repeated three of them in all but RPBE, and was a further 0.05 to 0.36 eV uphill (2% to 13% of the error). In rev-vdW-DF2, 93 differences between them of over 0.3 eV (5.1 on average) were 15% off, and 95% had the right sign. So rev-vdW-DF2 missed our pass mark (0.5 eV and 15%). For 3 that burn two precursors' ligands, the mean absolute error was 5.53 eV (8.9% of the mean size) in rev-vdW-DF2, 4.46 (7.1%) in r²SCAN+rVV10, 5.67 (9.1%) in optB88-vdW and 4.88 (7.8%) in RPBE. So rev-vdW-DF2 missed our pass mark (the same).", "Against 15 barriers of small molecules on Ru, Rh, Ir and NiAl, derived from measurements (three are those of functionals that match molecular beams, one of them RPBE), the mean absolute error was 0.41 eV (46% of the mean size) in rev-vdW-DF2, 0.50 (55%) in r²SCAN+rVV10, 0.35 (39%) in optB88-vdW and 0.16 (18%) in RPBE. On average rev-vdW-DF2 put the 7 from the gas 0.56 eV (77%) too low, the 5 splittings on the surface 0.29 eV (31%) too low and the 3 recombinations 0.28 eV (22%) too high. In rev-vdW-DF2, 29 differences between them of over 0.2 eV (0.87 on average) were 58% off, and 86% had the right sign. So rev-vdW-DF2 missed our pass mark (0.2 eV and 25%, with differences under 50% off and 85% right in sign). RPBE met it. Trends between faces are barely tested. No measured case had a halogen, a precursor or a large ligand, or was on Mo or a silicide.", "Against 9 binding energies of H, O and small molecules on Ru, Rh and Ir, derived from measurements, the mean absolute error was 0.33 eV (29% of the mean size) in rev-vdW-DF2, 0.49 (43%) in r²SCAN+rVV10, 0.33 (29%) in optB88-vdW and 0.29 (25%) in RPBE. In rev-vdW-DF2, all of them were too strong. RPBE's error is mostly that of NH₃ and two alkanes, which it binds too weakly or not at all. In rev-vdW-DF2, 7 differences between them of over 0.2 eV (0.61 on average) were 25% off, and 100% had the right sign. So rev-vdW-DF2 missed our pass mark (0.2 eV and 25%, with differences under 50% off and 85% right in sign). Trends between faces are barely tested. No measured case had a halogen, a precursor or a large ligand, or was on Mo or a compound."], "this_network": {"fragments": 94, "steps": {"with a saddle": 117, "with no saddle on their lowest proposed path": 2, "with an estimated top": 5, "dropped, since a fragment of theirs falls apart by itself": 1, "left out for want of a value": 1}, "layers": 14, "left_out": ["C2H5* → CH3* + CH2*"]}, "how_steps_are_given": "Each functional's list is the reaction energy and the barrier (electronic, in eV), and log10 of the rate constant per second at 200, 300 and 400 °C. All are for the bare face, and count from reactants that lie apart, so crowding changes them. A rate is the constant times each reactant's coverage, and a landing's is for one site at its dose's pressure. The bonds and the prefactor are rev-vdW-DF2's, and the prefactor goes with the electronic barrier at 300 °C. The lists of fastest steps rank only scissions, chosen transfers and desorption, and not additions or most other reverse steps, which may be faster.", "cycle": {"simulation": "rev-vdW-DF2's at 375 °C", "outcome": "self-limited growth", "its mean cycle's balance for each Ir atom, to two figures, without traces but with side reactions, which an endless supply of gas can make huge": "Ir(cod)Cp(g) + 9e+06 NH3(g) → Ir(s) + 0.79 C2H4(g) + 8.6 HCN(g) + 1.3e+07 H2(g) + 4.5e+06 N2(g) + 2.9 CH4(g)", "route": "One closed route along that cycle's net flows, for one unit of Ir. Others run beside it, so its net reaction needn't be the balance.", "net": {"reaction": "Ir(cod)Cp(g) + 13 NH3(g) → Ir(s) + 13 HCN(g) + 43/2 H2(g)", "electronic energy, and free energy at 200, 300 and 400 °C with each gas at 1 bar, in eV": {"rev-vdW-DF2": [27.4, 9.03, 6.24, 3.4], "r²SCAN+rVV10": [30.56, 12.19, 9.4, 6.55], "optB88-vdW": [25.93, 7.56, 4.77, 1.93], "RPBE": [25.43, 7.06, 4.27, 1.42]}, "agreement": "The functionals agree on the sign at 300 °C, where they differ by up to 5.13 eV, or 83% of its mean size.", "by_other_methods": {"about": "Enthalpy at 298 K, partly from measurement. The gases and the solid's free atoms are in each method, in Gaussians, with rev-vdW-DF2's vibrations. The atoms condense by their elements' measured enthalpies of sublimation (CRC Handbook, 2000), and a compound forms from its elements in rev-vdW-DF2. It has no spin–orbit coupling, whose lowering of a heavy atom would put deposition further downhill. No rate or simulation uses it. Against the tabulated enthalpies of 12 reductions of gaseous halides and oxides by H₂, the mean absolute error was 0.46 eV (20% of the mean size) in ωB97M-V, 0.55 (23%) in ωB97M(2) and 0.35 (15%) in CCSD(T). So ωB97M-V missed our pass mark (0.5 eV and 15%). On the 26 reactions by which the slabs' methods were checked, the mean absolute error was 0.72 eV (21% of the mean size) in ωB97M-V, 0.85 (25%) in ωB97M(2) and 0.32 (9.4%) in CCSD(T). On the 3 that burn ligands, the mean absolute error was 1.68 eV (2.7% of the mean size) in ωB97M-V, 1.68 (2.7%) in ωB97M(2) and 0.32 (2.1%) in CCSD(T) (on the 1 that gave a value). No scored case had Rh or Ir.", "enthalpy_at_25_°C_eV": {"CCSD(T)": 21.86, "ωB97M-V": 23.49, "ωB97M(2)": 23.16}}}, "doses": [{"dose": "Ir(cod)Cp", "sum": "Ir(cod)Cp(g) → Ir(s) + CCHCHCCCHCHC* + CHCCHC* + 11/2 H2(g) + C*", "steps": [{"step": "Ir(cod)Cp(g) → Ir(cod)(Cp)*", "rev-vdW-DF2": [-1.78, 0.0, 3.6, 3.6, 3.5], "r²SCAN+rVV10": [-2.21, 0.0, 3.6, 3.6, 3.5], "optB88-vdW": [-1.71, 0.0, 3.6, 3.6, 3.5], "RPBE": [-0.07, 0.0, -0.5, -0.5, -0.5]}, {"step": "Ir(cod)(Cp)* → Ir(cod)* + (Cp)*", "note": "Its top is the highest of several saddles.", "rev-vdW-DF2": [-3.95, 0.22, 10.1, 10.4, 10.7], "r²SCAN+rVV10": [-4.2, 0.21, 10.1, 10.5, 10.7], "optB88-vdW": [-3.96, 0.22, 10.1, 10.5, 10.7], "RPBE": [-3.29, 0.19, 10.4, 10.7, 10.9], "bonds_at_the_saddle": "Ir–C 2.33 Å", "log10_prefactor": 12.4}, {"step": "Ir(cod)* → Ir(cyclo[CCH2CH2CHCHCH2CH2CH])* + H*", "rev-vdW-DF2": [-0.24, 0.55, 8.3, 9.1, 9.6], "r²SCAN+rVV10": [-0.46, 0.46, 9.3, 9.9, 10.3], "optB88-vdW": [-0.04, 0.7, 6.7, 7.7, 8.4], "RPBE": [0.33, 0.92, 4.4, 5.8, 6.8], "bonds_at_the_saddle": "C–H 1.43 Å", "log10_prefactor": 13.9}, {"step": "Ir(cyclo[CCH2CH2CHCHCH2CH2CH])* → Ir* + cyclo[CCH2CH2CHCHCH2CH2CH]*", "note": "In DFT further bonds parted beyond its top.", "rev-vdW-DF2": [0.47, 2.0, 3.9, 5.3], "r²SCAN+rVV10": [0.46, 1.11, 2.6, 4.5, 5.7], "optB88-vdW": [0.44, 1.26, 1.0, 3.1, 4.6], "RPBE": [0.76, 1.67, -3.3, -0.5, 1.6], "bonds_at_the_saddle": "Ir–C 2.31 Å", "log10_prefactor": 14.2}, {"step": "cyclo[CCH2CH2CHCHCH2CH2CH]* → cyclo[CCCH2CH2CHCHCH2CH2]* + H*", "rev-vdW-DF2": [-0.8, 0.12, 12.7, 12.8, 12.8], "r²SCAN+rVV10": [-0.87, 0.08, 13.0, 13.0, 13.1], "optB88-vdW": [-0.7, 0.16, 12.2, 12.4, 12.5], "RPBE": [-0.66, 0.16, 12.2, 12.3, 12.5], "bonds_at_the_saddle": "C–H 1.45 Å", "log10_prefactor": 13.8}, {"step": "cyclo[CCCH2CH2CHCHCH2CH2]* → cyclo[CCCH2CH2CCHCH2CH2]* + H*", "rev-vdW-DF2": [-0.44, 0.19, 11.9, 12.1, 12.3], "r²SCAN+rVV10": [-0.63, 0.16, 12.3, 12.4, 12.5], "optB88-vdW": [-0.42, 0.26, 11.2, 11.6, 11.8], "RPBE": [-0.45, 0.26, 11.2, 11.5, 11.8], "bonds_at_the_saddle": "C–H 1.53 Å", "log10_prefactor": 13.8}, {"step": "cyclo[CCCH2CH2CCHCH2CH2]* → cyclo[CCCH2CH2CCCH2CH2]* + H*", "rev-vdW-DF2": [-0.57, 0.11, 12.9, 12.9, 12.9], "r²SCAN+rVV10": [-0.53, 0.2, 11.9, 12.1, 12.2], "optB88-vdW": [-0.5, 0.18, 12.1, 12.2, 12.4], "RPBE": [-0.44, 0.22, 11.7, 11.9, 12.1], "bonds_at_the_saddle": "C–H 1.46 Å", "log10_prefactor": 13.9}, {"step": "cyclo[CCCH2CH2CCCH2CH2]* → cyclo[CCCH2CH2CCCH2CH]* + H*", "rev-vdW-DF2": [-0.18, 0.83, 6.0, 7.3, 8.2], "r²SCAN+rVV10": [-0.3, 0.66, 7.8, 8.8, 9.4], "optB88-vdW": [-0.1, 0.91, 5.2, 6.6, 7.6], "RPBE": [-0.09, 0.88, 5.4, 6.8, 7.8], "bonds_at_the_saddle": "C–H 1.55 Å", "log10_prefactor": 14.6}, {"step": "cyclo[CCCH2CH2CCCH2CH]* → cyclo[CCCH2CH2CCCHCH]* + H*", "rev-vdW-DF2": [-0.14, 1.13, 3.8, 5.6, 6.9], "r²SCAN+rVV10": [-0.26, 1.06, 4.6, 6.3, 7.5], "optB88-vdW": [-0.09, 3.3, 5.2, 6.6], "RPBE": [-0.09, 1.17, 3.4, 5.3, 6.6], "bonds_at_the_saddle": "C–H 1.55 Å", "log10_prefactor": 15.6}, {"step": "cyclo[CCCH2CH2CCCHCH]* → cyclo[CCCH2CHCCCHCH]* + H*", "rev-vdW-DF2": [-0.08, 0.92, 4.6, 6.1, 7.1], "r²SCAN+rVV10": [-0.2, 0.89, 4.9, 6.3, 7.3], "optB88-vdW": [0.0, 1.01, 3.6, 5.3, 6.4], "RPBE": [0.04, 1.05, 3.3, 5.0, 6.2], "bonds_at_the_saddle": "C–H 1.35 Å", "log10_prefactor": 14.2}, {"step": "cyclo[CCCH2CHCCCHCH]* → CCH2CHCCCHCHC*", "rev-vdW-DF2": [-0.76, 1.25, 1.0, 3.2, 4.8], "r²SCAN+rVV10": [-0.9, 1.35, -0.1, 2.3, 4.0], "optB88-vdW": [-0.79, 1.19, 1.7, 3.8, 5.3], "RPBE": [-0.77, 1.22, 1.3, 3.5, 5.1], "bonds_at_the_saddle": "C–C 2.02 Å", "log10_prefactor": 14.2}, {"step": "CCH2CHCCCHCHC* → CCHCHCCCHCHC* + H*", "rev-vdW-DF2": [-0.18, 0.79, 6.2, 7.4, 8.3], "r²SCAN+rVV10": [-0.28, 0.78, 6.3, 7.5, 8.4], "optB88-vdW": [-0.1, 0.87, 5.3, 6.7, 7.7], "RPBE": [-0.06, 0.89, 5.1, 6.5, 7.5], "bonds_at_the_saddle": "C–H 1.47 Å", "log10_prefactor": 14.4}, {"step": "(Cp)* → CHCHCHCHCH*", "rev-vdW-DF2": [0.34, 0.94, 3.0, 4.7, 5.9], "r²SCAN+rVV10": [0.29, 0.91, 3.4, 5.0, 6.2], "optB88-vdW": [0.36, 0.99, 2.5, 4.3, 5.6], "RPBE": [0.38, 0.98, 2.6, 4.4, 5.6], "bonds_at_the_saddle": "C–C 1.98 Å", "log10_prefactor": 13.0}, {"step": "CHCHCHCHCH* → CHCHCCHCH* + H*", "note": "Its lowest proposed path had no saddle. Any further barrier is the height of a pose on that path over the lowest one.", "rev-vdW-DF2": [-0.85, 0.0, 13.0, 13.1, 13.1], "r²SCAN+rVV10": [-1.06, 0.0, 13.0, 13.1, 13.1], "optB88-vdW": [-0.8, 0.0, 13.0, 13.1, 13.1], "RPBE": [-0.77, 0.0, 13.0, 13.1, 13.1], "log10_prefactor": 13.1}, {"step": "CHCHCCHCH* → CHCHCCHC* + H*", "rev-vdW-DF2": [0.44, 1.2, 1.8, 3.9, 5.3], "r²SCAN+rVV10": [0.37, 1.21, 1.7, 3.8, 5.2], "optB88-vdW": [0.48, 1.25, 1.3, 3.4, 4.9], "RPBE": [0.5, 1.24, 1.3, 3.4, 4.9], "bonds_at_the_saddle": "C–H 1.46 Å", "log10_prefactor": 14.4}, {"step": "CHCHCCHC* → CHCCHC* + CH*", "rev-vdW-DF2": [-0.4, 1.25, 0.4, 2.7, 4.2], "r²SCAN+rVV10": [-0.44, 1.28, 0.2, 2.5, 4.1], "optB88-vdW": [-0.26, 1.3, -0.1, 2.2, 3.9], "RPBE": [-0.42, 1.24, 0.6, 2.8, 4.4], "bonds_at_the_saddle": "C–C 2.03 Å", "log10_prefactor": 13.7}, {"step": "CH* → C* + H*", "rev-vdW-DF2": [0.09, 1.03, 3.5, 5.2, 6.5], "r²SCAN+rVV10": [0.01, 1.06, 3.3, 5.0, 6.3], "optB88-vdW": [0.13, 1.09, 2.9, 4.8, 6.1], "RPBE": [0.14, 1.08, 3.0, 4.8, 6.1], "bonds_at_the_saddle": "C–H 1.46 Å", "log10_prefactor": 14.3}, {"step": "2 H* → H2*, with no saddle by assumption", "times": "11/2", "note": "Many starts of H2* fell apart as they relaxed on the learned potential PET-MAD, so the simulation lets it split and rejoin with no saddle, beside any path that has one. DFT didn't test that.", "reaction_energy_eV": {"rev-vdW-DF2": 1.24, "r²SCAN+rVV10": 1.51, "optB88-vdW": 1.13, "RPBE": 1.04}}, {"step": "H2* → H2(g)", "times": "11/2", "rev-vdW-DF2": [0.05, 0.05, 11.7, 11.6, 11.6], "r²SCAN+rVV10": [0.07, 0.07, 11.5, 11.5, 11.4], "optB88-vdW": [0.06, 0.06, 11.5, 11.5, 11.5], "RPBE": [-0.03, 0.0, 12.6, 12.3, 12.2], "log10_prefactor": 12.1}, {"step": "Ir* → Ir(s)", "reaction_energy_eV": {"rev-vdW-DF2": -0.85, "r²SCAN+rVV10": -0.91, "optB88-vdW": -0.74, "RPBE": -0.7}}]}, {"dose": "NH3", "sum": "CCHCHCCCHCHC* + CHCCHC* + 13 NH3(g) + C* → 13 HCN(g) + 16 H2(g)", "steps": [{"step": "CCHCHCCCHCHC* → CHCHCCCHCHC* + C*", "rev-vdW-DF2": [-0.45, 1.45, -1.2, 1.4, 3.2], "r²SCAN+rVV10": [-0.53, 1.59, -2.7, 0.2, 2.2], "optB88-vdW": [-0.36, 1.48, -1.5, 1.2, 3.0], "RPBE": [-0.43, 1.39, -0.5, 2.0, 3.7], "bonds_at_the_saddle": "C–C 2.02 Å", "log10_prefactor": 14.2}, {"step": "CHCHCCCHCHC* → CCHCHCC* + C2H2*", "rev-vdW-DF2": [-0.05, 1.35, -0.7, 1.7, 3.4], "r²SCAN+rVV10": [-0.14, 1.39, -1.1, 1.4, 3.2], "optB88-vdW": [-0.06, 1.36, -0.9, 1.6, 3.3], "RPBE": [-0.1, 1.36, -0.9, 1.6, 3.3], "bonds_at_the_saddle": "C–C 2.02 Å", "log10_prefactor": 13.6}, {"step": "CCHCHCC* → CCHCHC* + C*", "rev-vdW-DF2": [-0.43, 1.38, -0.4, 2.0, 3.8], "r²SCAN+rVV10": [-0.5, 1.5, -1.7, 1.0, 2.9], "optB88-vdW": [-0.3, 1.49, -1.6, 1.1, 3.0], "RPBE": [-0.45, 1.35, -0.1, 2.3, 4.0], "bonds_at_the_saddle": "C–C 1.87 Å", "log10_prefactor": 14.2}, {"step": "CCHCHC* → 2 CHC*", "rev-vdW-DF2": [-0.29, 1.3, 0.1, 2.4, 4.0], "r²SCAN+rVV10": [-0.35, 1.35, -0.5, 1.9, 3.6], "optB88-vdW": [-0.3, 1.29, 0.2, 2.5, 4.1], "RPBE": [-0.27, 1.37, -0.6, 1.8, 3.5], "bonds_at_the_saddle": "C–C 2.00 Å", "log10_prefactor": 13.9}, {"step": "CHCCHC* → 2 CHC*", "rev-vdW-DF2": [-0.23, 1.36, -0.3, 2.1, 3.9], "r²SCAN+rVV10": [-0.32, 1.38, -0.5, 1.9, 3.7], "optB88-vdW": [-0.22, 1.4, -0.8, 1.7, 3.5], "RPBE": [-0.25, 1.36, -0.3, 2.1, 3.9], "bonds_at_the_saddle": "C–C 1.84 Å", "log10_prefactor": 14.1}, {"step": "NH3(g) → NH3*", "times": "13", "rev-vdW-DF2": [-1.39, 0.0, 5.3, 5.2, 5.2], "r²SCAN+rVV10": [-1.55, 0.0, 5.3, 5.2, 5.2], "optB88-vdW": [-1.37, 0.0, 5.3, 5.2, 5.2], "RPBE": [-0.86, 0.0, 5.3, 5.2, 5.2]}, {"step": "NH3* → NH2* + H*", "times": "13", "rev-vdW-DF2": [-0.35, 1.06, 2.3, 4.0, 5.2], "r²SCAN+rVV10": [-0.46, 1.04, 2.5, 4.2, 5.3], "optB88-vdW": [-0.31, 1.11, 1.7, 3.5, 4.8], "RPBE": [-0.19, 1.21, 0.7, 2.7, 4.1], "bonds_at_the_saddle": "N–H 1.37 Å", "log10_prefactor": 13.3}, {"step": "NH2* → NH* + H*", "times": "13", "rev-vdW-DF2": [0.17, 1.25, 2.4, 4.4, 5.7], "r²SCAN+rVV10": [0.1, 1.32, 1.7, 3.7, 5.2], "optB88-vdW": [0.24, 1.3, 1.8, 3.9, 5.3], "RPBE": [0.3, 1.34, 1.5, 3.6, 5.1], "bonds_at_the_saddle": "N–H 1.49 Å", "log10_prefactor": 15.3}, {"step": "NH* → H* + N*", "times": "13", "rev-vdW-DF2": [0.27, 1.15, 2.8, 4.6, 5.9], "r²SCAN+rVV10": [0.26, 1.22, 2.0, 4.0, 5.4], "optB88-vdW": [0.3, 1.16, 2.7, 4.5, 5.8], "RPBE": [0.26, 1.09, 3.4, 5.1, 6.3], "bonds_at_the_saddle": "N–H 1.43 Å", "log10_prefactor": 14.7}, {"step": "C2H2* → 2 CH*", "times": "5", "rev-vdW-DF2": [-0.46, 1.28, 0.3, 2.6, 4.2], "r²SCAN+rVV10": [-0.61, 1.28, 0.4, 2.7, 4.3], "optB88-vdW": [-0.34, 1.27, 0.4, 2.7, 4.3], "RPBE": [-0.44, 1.28, 0.3, 2.6, 4.2], "bonds_at_the_saddle": "C–C 2.02 Å", "log10_prefactor": 13.9}, {"step": "CH* → C* + H*", "times": "10", "values": "as above"}, {"step": "CHC* + H* → C2H2*", "times": "4", "rev-vdW-DF2": [-0.21, 0.73, 5.1, 6.5, 7.4], "r²SCAN+rVV10": [-0.11, 0.81, 4.2, 5.8, 6.8], "optB88-vdW": [-0.27, 0.73, 5.1, 6.5, 7.4], "RPBE": [-0.26, 0.72, 5.2, 6.6, 7.5], "bonds_at_the_saddle": "C–H 1.47 Å", "log10_prefactor": 12.9}, {"step": "C* + N* → CN*", "times": "13", "rev-vdW-DF2": [0.03, 1.57, -4.4, -1.4, 0.6], "r²SCAN+rVV10": [0.06, 1.68, -5.6, -2.4, -0.2], "optB88-vdW": [-0.06, 1.44, -2.9, -0.2, 1.7], "RPBE": [0.01, 1.53, -3.9, -1.0, 1.0], "bonds_at_the_saddle": "C–N 2.01 Å", "log10_prefactor": 12.4}, {"step": "CN* + H* → HCN*", "times": "13", "rev-vdW-DF2": [0.0, 0.71, 5.2, 6.6, 7.5], "r²SCAN+rVV10": [0.14, 0.79, 4.3, 5.8, 6.9], "optB88-vdW": [-0.03, 0.71, 5.2, 6.5, 7.5], "RPBE": [-0.03, 0.72, 5.2, 6.5, 7.5], "bonds_at_the_saddle": "C–H 1.44 Å", "log10_prefactor": 12.8}, {"step": "HCN* → HCN(g)", "times": "13", "rev-vdW-DF2": [2.28, 2.28, -6.6, -2.4, 0.5], "r²SCAN+rVV10": [2.52, 2.52, -9.1, -4.5, -1.3], "optB88-vdW": [2.14, 2.14, -5.0, -1.2, 1.6], "RPBE": [1.49, 1.49, 1.9, 4.6, 6.4], "log10_prefactor": 17.6}, {"step": "2 H* → H2*, with no saddle by assumption", "times": "16", "values": "as above"}, {"step": "H2* → H2(g)", "times": "16", "values": "as above"}]}]}, "competing_reactions": {"fastest_steps_of_each_reactant_and_ligand": {"Ir(cod)(Cp)*": [{"step": "Ir(cod)(Cp)* → Ir(cod)* + (Cp)*", "values": "as above"}, {"step": "Ir(cod)(Cp)* → Ir(cyclo[CCHCHCHCH])(cod)* + H*", "rev-vdW-DF2": [-3.67, 9.2, 9.8, 10.2], "r²SCAN+rVV10": [-4.01, 0.45, 8.6, 9.3, 9.7], "optB88-vdW": [-3.59, 0.27, 10.5, 10.8, 11.1], "RPBE": [-2.67, 0.42, 8.9, 9.5, 9.9], "bonds_at_the_saddle": "C–H 1.36 Å", "log10_prefactor": 13.2}, {"step": "Ir(cod)(Cp)* + H* → Ir(cod)* + CpH*", "note": "Its top isn't a converged saddle, but is held where a learned potential's was.", "rev-vdW-DF2": [-3.24, 8.1, 8.8, 9.3], "r²SCAN+rVV10": [-3.35, 0.42, 8.0, 8.7, 9.3], "optB88-vdW": [-3.31, 8.1, 8.8, 9.3], "RPBE": [-2.68, 0.36, 8.6, 9.2, 9.7], "log10_prefactor": 12.4}, {"step": "Ir(cod)(Cp)* → Ir(cod)Cp(g)", "rev-vdW-DF2": [1.78, 1.78, -1.1, 2.1, 4.4], "r²SCAN+rVV10": [2.21, 2.21, -5.7, -1.6, 1.1], "optB88-vdW": [1.71, 1.71, -0.5, 2.7, 4.8], "RPBE": [0.07, 0.07, 13.0, 13.1, 13.1], "log10_prefactor": 17.7}], "NH3*": [{"step": "NH3* + NH* → 2 NH2*", "rev-vdW-DF2": [-0.52, 0.59, 6.5, 7.3, 8.0], "r²SCAN+rVV10": [-0.56, 0.65, 5.8, 6.8, 7.5], "optB88-vdW": [-0.54, 0.57, 6.7, 7.5, 8.1], "RPBE": [-0.48, 0.56, 6.8, 7.6, 8.2], "bonds_at_the_saddle": "N–H 1.29 Å, N–H 1.31 Å", "log10_prefactor": 12.5}, {"step": "NH3* + N* → NH2* + NH*", "rev-vdW-DF2": [-0.62, 0.72, 5.0, 6.1, 6.8], "r²SCAN+rVV10": [-0.72, 0.77, 4.5, 5.6, 6.5], "optB88-vdW": [-0.61, 0.68, 5.4, 6.4, 7.1], "RPBE": [-0.44, 0.75, 4.7, 5.8, 6.6], "bonds_at_the_saddle": "N–H 1.16 Å, N–H 1.50 Å", "log10_prefactor": 12.4}, {"step": "NH3* → NH2* + H*", "values": "as above"}, {"step": "NH3* → NH3(g)", "rev-vdW-DF2": [1.39, 1.39, 1.6, 4.0, 5.6], "r²SCAN+rVV10": [1.55, 1.55, -0.1, 2.5, 4.3], "optB88-vdW": [1.37, 1.37, 1.8, 4.1, 5.7], "RPBE": [0.86, 0.86, 7.3, 8.6, 9.6], "log10_prefactor": 16.2}], "cod*": [{"step": "cod* → cyclo[CH2CH2CHCHCH2CHCHCH]* + H*", "rev-vdW-DF2": [-0.71, 0.35, 9.4, 10.0, 10.4], "r²SCAN+rVV10": [-0.87, 0.33, 9.7, 10.2, 10.6], "optB88-vdW": [-0.64, 0.4, 8.9, 9.6, 10.0], "RPBE": [-0.58, 0.43, 8.6, 9.3, 9.8], "bonds_at_the_saddle": "C–H 1.18 Å", "log10_prefactor": 13.1}, {"step": "cod* → cyclo[CCH2CH2CHCHCH2CH2CH]* + H*", "rev-vdW-DF2": [-0.25, 0.53, 9.2, 9.9, 10.5], "r²SCAN+rVV10": [-0.43, 0.51, 9.4, 10.1, 10.6], "optB88-vdW": [-0.1, 0.6, 8.5, 9.3, 9.9], "RPBE": [-0.06, 0.6, 8.5, 9.4, 10.0], "bonds_at_the_saddle": "C–H 1.51 Å", "log10_prefactor": 14.6}, {"step": "cod* → cod(g)", "rev-vdW-DF2": [2.84, 2.84, -11.4, -6.1, -2.4], "r²SCAN+rVV10": [3.3, 3.3, -16.3, -10.1, -5.8], "optB88-vdW": [2.72, 2.72, -10.1, -5.0, -1.5], "RPBE": [0.82, 0.82, 10.1, 11.7, 12.7], "log10_prefactor": 18.9}], "(Cp)*": [{"step": "(Cp)* → CHCHCHCHCH*", "values": "as above"}, {"step": "(Cp)* → cyclo[CCHCHCHCH]* + H*", "rev-vdW-DF2": [0.57, 1.29, 1.0, 3.2, 4.8], "r²SCAN+rVV10": [0.51, 1.31, 0.8, 3.0, 4.6], "optB88-vdW": [0.6, 1.32, 0.7, 2.9, 4.5], "RPBE": [0.62, 1.33, 0.7, 2.9, 4.5], "bonds_at_the_saddle": "C–H 1.62 Å", "log10_prefactor": 14.6}]}, "the_precursor_alone": {"about": "One dose and purge of the precursor on the clean face at 400 °C, in rev-vdW-DF2's simulation.", "gases_given_off_less_taken_up_per_nm2": {"H2(g)": 8.1, "Ir(cod)Cp(g)": -1.5}, "left_on_each_nm2": {"C*": 1.6, "CCHCHCCCHCHC*": 1.4, "CCHCHC*": 0.97, "CHCCHC*": 0.28, "CCHCHCC*": 0.13}, "one_of_its_routes": "Ir(cod)Cp(g) → Ir(s) + CCHCHCCCHCHC* + CHCCHC* + 11/2 H2(g) + C*", "steps": [{"step": "Ir(cod)Cp(g) → Ir(cod)(Cp)*", "values": "as above"}, {"step": "Ir(cod)(Cp)* → Ir(cod)* + (Cp)*", "values": "as above"}, {"step": "Ir(cod)* → Ir(cyclo[CCH2CH2CHCHCH2CH2CH])* + H*", "values": "as above"}, {"step": "Ir(cyclo[CCH2CH2CHCHCH2CH2CH])* → Ir* + cyclo[CCH2CH2CHCHCH2CH2CH]*", "values": "as above"}, {"step": "cyclo[CCH2CH2CHCHCH2CH2CH]* → cyclo[CCCH2CH2CHCHCH2CH2]* + H*", "values": "as above"}, {"step": "cyclo[CCCH2CH2CHCHCH2CH2]* → cyclo[CCCH2CH2CCHCH2CH2]* + H*", "values": "as above"}, {"step": "cyclo[CCCH2CH2CCHCH2CH2]* → cyclo[CCCH2CH2CCCH2CH2]* + H*", "values": "as above"}, {"step": "cyclo[CCCH2CH2CCCH2CH2]* → cyclo[CCCH2CH2CCCH2CH]* + H*", "values": "as above"}, {"step": "cyclo[CCCH2CH2CCCH2CH]* → cyclo[CCCH2CH2CCCHCH]* + H*", "values": "as above"}, {"step": "cyclo[CCCH2CH2CCCHCH]* → cyclo[CCCH2CHCCCHCH]* + H*", "values": "as above"}, {"step": "cyclo[CCCH2CHCCCHCH]* → CCH2CHCCCHCHC*", "values": "as above"}, {"step": "CCH2CHCCCHCHC* → CCHCHCCCHCHC* + H*", "values": "as above"}, {"step": "(Cp)* → CHCHCHCHCH*", "values": "as above"}, {"step": "CHCHCHCHCH* → CHCHCCHCH* + H*", "values": "as above"}, {"step": "CHCHCCHCH* → CHCHCCHC* + H*", "values": "as above"}, {"step": "CHCHCCHC* → CHCCHC* + CH*", "values": "as above"}, {"step": "CH* → C* + H*", "values": "as above"}, {"step": "2 H* → H2*, with no saddle by assumption", "times": "11/2", "values": "as above"}, {"step": "H2* → H2(g)", "times": "11/2", "values": "as above"}, {"step": "Ir* → Ir(s)", "values": "as above"}]}, "by_thermodynamics": {"about": "Each reactant's most favourable overall reaction by itself or with the film, whatever its rate, among the calculated solids and this network's gases, by rev-vdW-DF2's free energy at 300 °C.", "Ir(cod)Cp": {"reaction": "Ir(cod)Cp(g) → Ir(s) + 35/4 C(s) + 17/4 CH4(g)", "electronic energy, and free energy at 200, 300 and 400 °C with each gas at 1 bar, in eV": {"rev-vdW-DF2": [-5.72, -8.02, -8.45, -8.87], "r²SCAN+rVV10": [-5.9, -8.21, -8.64, -9.05], "optB88-vdW": [-5.9, -8.2, -8.63, -9.05], "RPBE": [-4.98, -7.28, -7.71, -8.12]}, "agreement": "The functionals agree on the sign at 300 °C, where they differ by up to 0.93 eV, or 11% of its mean size."}, "NH3": {"reaction": "NH3(g) → 3/2 H2(g) + 1/2 N2(g)", "electronic energy, and free energy at 200, 300 and 400 °C with each gas at 1 bar, in eV": {"rev-vdW-DF2": [0.84, -0.01, -0.12, -0.24], "r²SCAN+rVV10": [0.99, 0.14, 0.03, -0.09], "optB88-vdW": [0.77, -0.08, -0.19, -0.31], "RPBE": [0.8, -0.05, -0.16, -0.28]}, "agreement": "The functionals disagree on the sign at 300 °C, where they differ by up to 0.22 eV, or 176% of its mean size."}}, "decomposition_in_the_gas": {"method": "Single points in Gaussian bases in our DFT code, on PBE0-D3(BJ) structures, for the single steps that a search with the learned potential OrbMol-v2 found likeliest. Saddles have transition-state theory's rates, and bonds that break without one a ceiling, from rejoining at every collision. The rates are for 10 Pa of the vapour in 100 Pa of N2, and are forward ones alone, so less is lost where the products rejoin. Surfaces, chains and routes of several steps aren't counted, and can be far faster. Against 5 measured rates of silanes' and aluminium alkyls' eliminations at high pressure, the rates were off by a mean factor of 18.1 in ωB97M-V, 19.8 in PBE0-D3(BJ) and 86.0 in r²SCAN-D4. As free-energy barriers, in ωB97M-V, 8 differences between them of over 0.2 eV (0.68 on average) were 29% off, and 100% had the right sign. So ωB97M-V missed our pass mark (tenfold, with differences under 50% off and 85% right in sign). No transition metal's rate was checked, nor the slowing at low pressure. These rates aren't in the simulation.", "Ir(cod)Cp": {"fastest_at_400_°C": "Ir(cod)Cp → Ir(cyclo[CH2CH2CHCHCH2CHCHCH])Cp + H", "doubts": ["A cyclic diene can pass its hydrogens to the metal and on to another ligand, or lose them as H2, in several steps, which the total lacks."], "log10 of a ceiling on the calculated channels' forward rate per second at 200, 300 and 400 °C": {"ωB97M-V": [-25.0, -17.6, -12.3], "PBE0-D3(BJ)": [-23.2, -16.1, -11.0], "r²SCAN-D4": [-22.3, -15.3, -10.4], "ωB97M(2)": [-25.1, -17.7, -12.4]}}, "NH3": {"fastest_at_400_°C": "NH3 → NH2 + H", "log10 of a ceiling on the calculated channels' forward rate per second at 200, 300 and 400 °C": {"ωB97M-V": [-38.2, -29.6, -23.6], "PBE0-D3(BJ)": [-36.8, -28.6, -22.7], "r²SCAN-D4": [-36.3, -28.1, -22.3], "ωB97M(2)": [-38.4, -29.8, -23.8], "CCSD(T)": [-37.9, -29.4, -23.5]}}}}, "simulated_growth": {"about": "Simulated every 25 °C. Growth is the metal's atoms a nm² in the last cycle, and counts from 0.15. It's unlimited, as in chemical vapour deposition, if it's over 30 or if a dose of the precursor by itself still deposits over a quarter as much after 200 to 1,900 s of it, on the shared steps, which lack any traps or routes that this cycle's add. That deposit may then still be changing, by tenfold or more. What one reactant deposits otherwise is named at about that share, and etching is a net loss of the metal. Such rates assume an endless supply of gas. Self-limited growth needn't be saturated, since the cycle may clear the residues that stop a reactant by itself. A window is where growth is self-limited, the metal's share of the deposit is within 9 at.% of the film's, the precursor doesn't go on depositing with its residues, and no foreign solid is named. One is named only if it's favoured at the end of every dose (in unlimited growth, of the precursor's), among the elements and the incomplete set of compounds, nearly all binary, that were calculated. The face also has to hold over one atom a nm² of each of its foreign elements, even if only in whole ligands, so a solid may be favoured within a window too. Of several, the one that gains most for each of its atoms is named, though another may be more stable. Where the cycles swing, and no solid passes that test in all of them, one that passes it in over half of them is named. All four functionals put every checked deposition from a halide, a carbonyl or RuO4 too far uphill, by about half of its enthalpy's mean size, so a lack of growth, or etching, may be false even where they agree.", "doubt": "The precursor's carbon has no sink in the model's main runs, so any that stays shuts the face, and limits the growth by assumption. A lack of deposition by the precursor alone, or a window's upper end, is therefore no sign that it's stable. In the other limit, if its carbon can also become graphite with no barrier, which may be too easy, the precursor alone first goes on depositing at 300 °C in rev-vdW-DF2. Only bare C atoms and chains become graphite, so any other fragments can jam the face, and delay that by over 100 K. At 325 to 375 °C in rev-vdW-DF2; 350 °C in optB88-vdW the cycles don't settle, but swing, and their mean is given. Such swings need the model's uniform layer, and may not be real. Whether rev-vdW-DF2 has a window rests on which adsorbates are assumed to crowd each other.", "rev-vdW-DF2": {"outcomes": {"50 to 325 °C": "no growth of Ir, with solid C favoured", "350 to 650 °C": "self-limited growth"}, "°C": [100, 150, 200, 250, 300, 350, 400], "Ir in a cycle": [0, 0, 0, 0, 0, 0.21, 0.82], "Ir from the precursor alone, with no sink for its carbon": [0, 0, 0, 0, 0, 0, 0], "Ir from the precursor alone, if its residues can form solids, and its carbon graphite, with no barrier": [0, 0, 0, 0, 1.8, 3.3, 51], "where_the_layer_swings_from_cycle_to_cycle_so_that_the_last_ones'_mean_is_given": "325 to 375 °C", "C left in broken ligands by its first dose": [19, 22, 22, 22, 22, 21, 19], "at_325_°C_where_the_cycles_give_no_growth": {"left_on_each_nm2": {"C*": 6.5}}}, "r²SCAN+rVV10": {"outcomes": {"50 to 350 °C": "no growth of Ir, with solid C favoured", "375 °C": "no growth of Ir", "400 to 650 °C": "self-limited growth"}, "°C": [100, 150, 200, 250, 300, 350, 400], "Ir in a cycle": [0, 0, 0, 0, 0, 0.027, 0.37], "Ir from the precursor alone, with no sink for its carbon": [0, 0, 0, 0, 0, 0, 0], "Ir from the precursor alone, if its residues can form solids, and its carbon graphite, with no barrier": [0, 0, 0, 0, 0.67, 0.011, 3.9], "C left in broken ligands by its first dose": [21, 22, 22, 22, 22, 22, 21], "at_375_°C_where_the_cycles_give_no_growth": {"left_on_each_nm2": {"C*": 6.5}, "most_limiting_step": "C* + N* → CN*, in the dose and purge of NH3. Its barrier on the bare face is 1.68 eV. Made ten times faster both ways, it raises the growth a few cycles later from 0.12 to 0.27, the most of 47 tried that pile up no residue. Over the last 20 of 200 more cycles the mean growth is 0.27 with that haste, and 0.12 without."}}, "optB88-vdW": {"outcomes": {"50 to 325 °C": "no growth of Ir, with solid C favoured", "350 to 650 °C": "self-limited growth"}, "°C": [100, 150, 200, 250, 300, 350, 400], "Ir in a cycle": [0, 0, 0, 0, 0, 0.48, 1.3], "Ir from the precursor alone, with no sink for its carbon": [0, 0, 0, 0, 0, 0, 0], "Ir from the precursor alone, if its residues can form solids, and its carbon graphite, with no barrier": [0, 0, 0.006, 0, 0.0053, 2.8, 24], "where_the_layer_swings_from_cycle_to_cycle_so_that_the_last_ones'_mean_is_given": "350 °C", "C left in broken ligands by its first dose": [14, 22, 22, 22, 22, 21, 20], "at_325_°C_where_the_cycles_give_no_growth": {"left_on_each_nm2": {"CCHCHCCCHCHC*": 3.4}, "most_limiting_step": "None was found within a few cycles, but making CHCHCCCHCHC* → CCHCHCC* + C2H2* ten times faster both ways helps later. Over the last 20 of 200 more cycles the mean growth is 8.6e-05 with that haste, and 2.9e-05 without. No other step was followed so long."}}, "RPBE": {"outcomes": {"50 to 150 °C": "no growth of Ir", "175 to 400 °C": "no growth of Ir, with solid C favoured", "425 to 650 °C": "no growth of Ir"}, "°C": [100, 150, 200, 250, 300, 350, 400], "Ir in a cycle": [0, 0, 0, 0, 0, 0, 0.0077], "Ir from the precursor alone, with no sink for its carbon": [0, 0, 0.013, 0, 0, 0, 0], "Ir from the precursor alone, if its residues can form solids, and its carbon graphite, with no barrier": [0, 0, 0.013, 0.009, 0.011, 0.016, 0.022], "still_changing_in_the_last_cycle": "225 °C", "C left in broken ligands by its first dose": [0.15, 0.24, 0.33, 0.42, 0.51, 0.63, 0.76], "at_400_°C_where_the_cycles_give_no_growth": {"left_on_each_nm2": {"C*": 6.7}, "most_limiting_step": "C* + N* → CN*, in the dose and purge of NH3. Its barrier on the bare face is 1.53 eV. Made ten times faster both ways, it raises the growth a few cycles later from 0.0077 to 0.022, the most of 48 tried that pile up no residue. Over the last 20 of 200 more cycles the mean growth is 0.022 with that haste, and 0.0077 without."}}, "rev-vdW-DF2, if every adsorbate crowds every other": {"50 to 650 °C": "no growth of Ir, with solid C favoured"}}, "one_simulated_cycle": {"about": "The mean of the last 28 of the 100 cycles, which swing, of rev-vdW-DF2's simulation at 375 °C, on each nm². Only the largest amounts are given.", "doses": [{"dose": "Ir(cod)Cp", "gases_given_off_less_taken_up": {"H2(g)": 2.8, "Ir(cod)Cp(g)": -0.52}, "left_after_its_purge": {"C*": 4.8, "CCHCHCCCHCHC*": 0.54, "CCHCHC*": 0.38, "CHCCHC*": 0.16}}, {"dose": "NH3", "gases_given_off_less_taken_up": {"H2(g)": 7000000, "NH3(g)": -4700000, "N2(g)": 2400000, "HCN(g)": 4.5, "CH4(g)": 1.5}, "left_after_its_purge": {"C*": 4.6}}]}, "simulated_window_up_to_400_°C": {"rev-vdW-DF2": "350 to 400 °C", "r²SCAN+rVV10": "400 °C", "optB88-vdW": "350 to 400 °C", "RPBE": "none", "agreement": "The functionals disagree on whether there is one.", "rev-vdW-DF2, if every adsorbate crowds every other": "none", "rev-vdW-DF2, if the steps whose tops weren't found have no barrier": "350 to 400 °C", "what the precursor's own deposition leaves of each window if its carbon can also become graphite with no barrier": {"rev-vdW-DF2": "none", "r²SCAN+rVV10": "none", "optB88-vdW": "none"}, "caveat": "Within rev-vdW-DF2's window, a long dose of the precursor by itself favours solid C. It might go on decomposing on that solid, which the model can't show, so a real window may end far lower.", "solids_within_a_cycle": "At 375 °C, in most or all of the last cycles, rev-vdW-DF2 favours solid C after Ir(cod)Cp, by 0.92 eV an atom. The model keeps such atoms on top, for another dose to remove, so a real film may be less pure, or that solid."}}